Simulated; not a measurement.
{"formula": "AlSbTe3", "space_group": "P2_1/m", "property": "one free layer's structure and bands, and the energy to peel it off the crystal", "method": {"name": "r²SCAN+rVV10, with HSE06 for the gap that is marked so", "program": "dft", "known_error": "In our tests its exfoliation energies lay within the wide scatter of measurements for three crystals and 35% under the one measurement for a fourth, the gaps of 11 monolayers were on average a fifth narrower than tunnelling spectra give on a substrate (which itself narrows them), and the ionisation energies of three dichalcogenides were within 0.15 eV of the usual values on a substrate, so that with the narrow gaps their affinities came out 0.4 to 0.6 eV too large, while wide-gap BN's ionisation energy was 1.5 eV too small. Those tests were all without HSE06."}, "notes": ["Energies are for each Å² that the layer has in the crystal.", "X lies along the layer's a, and Y along its b.", "The layer's other figures leave out spin–orbit coupling.", "The layer was relaxed with about 14 Å of vacuum between its images, keeping its symmetry, and wasn't tested for distortions or unstable vibrations.", "The space group and the ground state are the bulk crystal's, as are the sizes of the errors in the later notes, though their warnings about the method hold for the layer too.", "The remaining notes are on the crystal's structure and ground state.", "Without spin–orbit coupling, a narrow gap in r²SCAN+rVV10 of a compound of Sb, Te, Hg or Tl can be too wide as well as too narrow."], "caution": "Some of these results are doubtful; see the notes after them.", "values": {"exfoliation_energy_meV_per_Å2": null, "exfoliation_energy_without_relaxing_the_layer_meV_per_Å2": 20.3, "layer_band_gap_eV": null, "layer_spacing_in_the_crystal_Å": 6.58, "shortest_contact_between_layers_Å": 3.43}, "structure": {"free_layer": {"layer_group_in_its_standard_setting": "p2_1/m11", "cell": {"a": 4.07, "b": 11.303, "gamma": 90.0}, "columns": ["element", "x", "y", "height_Å"], "atoms": [["Al", 0.75, 0.9365, -1.164], ["Al", 0.25, 0.0635, 1.164], ["Sb", 0.25, 0.6583, -0.319], ["Sb", 0.75, 0.3417, 0.319], ["Te", 0.75, 0.7432, -2.449], ["Te", 0.25, 0.4435, -1.664], ["Te", 0.25, 0.0859, -1.527], ["Te", 0.75, 0.9141, 1.527], ["Te", 0.75, 0.5565, 1.664], ["Te", 0.25, 0.2568, 2.449]], "relaxed_in": "r²SCAN+rVV10"}, "bulk_crystal": {"cell": {"a": 8.065, "b": 4.054, "c": 10.854, "beta": 92.08}, "sites": [["Al", "2e", 0.046, 0.25, 0.3838], ["Sb", "2e", 0.2884, 0.25, 0.9284], ["Te", "2e", 0.4933, 0.25, 0.1766], ["Te", "2e", 0.7756, 0.25, 0.521], ["Te", "2e", 0.9976, 0.25, 0.1515]], "relaxed_in": "r²SCAN+rVV10", "starting_structure": "a calculated one from the Alexandria database"}}, "ground_state": {"method": "r²SCAN+rVV10", "program": "dft", "energy_above_hull_meV_per_atom": 113, "magnetic_order": "none"}, "notes_on_the_results": {"notes": ["The state of the free layer is in doubt, since its cell was still changing at our limit on its steps. So the relaxed layer's figures are unreliable, and none is given as a value. Its structure is given as its runs left it.", "The relaxed free layer lies lower in energy than the crystal, so there is no exfoliation energy.", "The layer changes its shape when it's freed, with atoms moving by up to 0.8 Å.", "Where the edges lie is less sure than the gap, since other valleys may come close.", "In HSE06, by the DFT code, at the same positions and without spin–orbit coupling, the layer's gap is 1.15 eV, indirect by 0.27 eV. The crystal's gap in HSE06 is 0.27 eV.", "In the DFT code's r²SCAN+rVV10, the layer's gap is 0.85 eV with spin–orbit coupling and 0.89 eV without.", "The shortest contact between the crystal's layers is Sb–Te, which may be partly a chemical bond, unlike those in the van der Waals crystals of our tests.", "The remaining notes are on the crystal's structure and ground state.", "Spin–orbit coupling takes the ground state's density of states at the Fermi level from 0.00 to 0.05 per eV per atom."]}, "run_times": {"this_property": ["r²SCAN+rVV10 single point, 17 runs (10 atoms): from 13 s (70 k-points, cell with vacuum) to 52 s (700 k-points) on 16 vCPUs (AMD EPYC), summing to 9.3 min.", "r²SCAN+rVV10 single point, 2 runs (10 atoms, cell with vacuum): 17 s (16 k-points) and 19 s (24 k-points) on 4 vCPUs (AMD EPYC).", "r²SCAN+rVV10 relaxation in a fixed cell, 11 runs (10 atoms, 70 k-points, cell with vacuum): from 21 s (8 steps) to 40 s (15 steps) on 16 vCPUs (AMD EPYC), summing to 4.8 min.", "r²SCAN+rVV10 single point with band energies, 4 runs (10 atoms, 24 k-points, cell with vacuum): from 6 s (bands at 15 k-points) to 21 s (bands at 66 k-points) on 16 vCPUs (AMD EPYC), summing to 56 s.", "HSE06 single point with band energies (10 atoms, 10 k-points, bands at 4 k-points, cell with vacuum): 17 s on 32 vCPUs (AMD EPYC).", "HSE06 single point with band energies, 4 runs (10 atoms, 48 k-points): from 31 s (bands at 11 k-points) to 37 s (bands at 10 k-points) on 16 vCPUs (AMD EPYC), summing to 2.3 min.", "r²SCAN+rVV10+SOC single point with band energies (10 atoms, 16 k-points, bands at 14 k-points, cell with vacuum): 21 s on 16 vCPUs (AMD EPYC).", "Together these used 4.9 vCPU-hours."]}}